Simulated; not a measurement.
{"formula": "LiSrBiS3", "space_group": "P2_1/m", "property": "Bader charges", "method": {"name": "r²SCAN, with Bader's analysis of the density", "program": "our DFT code", "known_error": "In our tests on over 100 crystals, our DFT code's and VASP's mean charges of an element differed by 0.01 e in the median, and by about 0.3 e at most, in perchlorates, where our DFT code's match a calculation with all the electrons."}, "notes": ["Sites are numbered by element in the order of the structure's list, and are given only where an element's atoms differ by 0.05 e or more.", "A Bader charge is not an oxidation state: in a salt it's usually smaller, and in an alloy it also counts how the atoms share the space.", "Our own script averages the atoms' charges, and gives any maximum of the density on a bond between two like atoms of a non-metal or metalloid to those atoms.", "The values leave out spin–orbit coupling.", "The remaining notes are on the crystal's structure and ground state.", "Without spin–orbit coupling, the gap in r²SCAN of a compound of Pb, Bi or Po can be far wider than the real one, as it is in PbTe and Bi₂Te₃.", "With spin–orbit coupling a gap in r²SCAN is usually too narrow, so it needn't be nearer the real one than the gap without."], "structure": {"cell": {"a": 8.477, "b": 4.042, "c": 8.686, "beta": 103.11}, "sites": [["Li", "2e", 0.087, 0.25, 0.0884], ["Sr", "2e", 0.187, 0.25, 0.7351], ["Bi", "2e", 0.6688, 0.25, 0.6674], ["S", "2e", 0.1082, 0.25, 0.37], ["S", "2e", 0.5683, 0.25, 0.3308], ["S", "2e", 0.7994, 0.25, 0.9937]], "relaxed_in": "r²SCAN", "starting_structure": "a calculated one from the Alexandria database"}, "values": {"mean_charges_e": {"Li": 0.87, "Sr": 1.56, "Bi": 1.38, "S": -1.27}, "charges_of_unlike_sites_e": {"S1": -1.25, "S2": -1.13, "S3": -1.44}, "mean_basin_volumes_Å3": {"Li": 3.3, "Sr": 19.5, "Bi": 21.9, "S": 32.7}}, "ground_state": {"method": "r²SCAN", "program": "our DFT code", "energy_above_hull_meV_per_atom": 34, "magnetic_order": "none"}, "run_times": {"this_property": ["Our DFT code, r²SCAN single point with Bader charges (12 atoms, 144 k-points): 23 s on 4 vCPUs (Intel Xeon)."]}}